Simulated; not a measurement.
{"formula": "BaGa2O(BO3)2", "space_group": "R32", "property": "surface energy and band edges", "of": {"face": "(0 1 -1 2)", "termination": "O (out of OB), with B (out of OB) at 0.22 Å and O at 0.96 Å beneath it as cut"}, "method": {"name": "r²SCAN on a slab, with HSE06 for the band edges that are marked so", "program": "dft", "known_error": "In our tests on ten faces, ionisation energies were on average 0.4 eV off in HSE06 and 0.8 in r²SCAN, and up to 1.1 and 1.7 too low (MgO), and seven faces' affinities 0.3 and 0.4 eV off on average, and up to 0.9 and 1.2; the surface energy is untested."}, "notes": ["The cut parts groups that share a corner in the crystal, and leaves the bridging O on only one of them. Such a face may bond again in a way that wasn't found, and lie much lower.", "The band edges are the crystal's own, and leave out the face's states in the gap.", "The cut isn't flat, but goes round some atoms.", "The cut breaks 4.4 B–O (1.37 Å) and 4.4 Ga–O (1.85 Å) bonds per nm², for the two new faces together.", "The slab is bare and stoichiometric. A learned potential (PET-OMat) chose its cut and starting positions, from which r²SCAN relaxed it, with its middle held. A reconstruction may have been missed.", "The remaining notes are on the crystal's structure and ground state.", "The gap in r²SCAN is typically 20 to 30% too narrow, by our tests."], "caution": "Some of these results are doubtful; see the notes after them.", "values": {"surface_energy_J_per_m2": 1.42, "ionisation_energy_eV": 7.96, "electron_affinity_eV": 3.41, "ionisation_energy_hse06_eV": 8.8, "electron_affinity_hse06_eV": 3.08, "gap_at_face_eV": 3.56, "filled_surface_states_above_valence_top_eV": 0.99, "tensile_surface_stress_averaged_over_directions_N_per_m": -0.1, "outer_atoms_move_out_from_slab_middle_A": {"O": 0.09}}, "structure": {"cell": {"a": 5.034, "c": 25.68}, "sites": [["Ba", "3a", 0, 0, 0], ["Ga", "6c", 0, 0, 0.4321], ["B", "6c", 0, 0, 0.263], ["O", "3b", 0, 0, 0.5], ["O", "18f", 0.0357, 0.4297, 0.9327]], "relaxed_in": "r²SCAN", "starting_structure": "a calculated one from the Alexandria database", "slab": {"atoms": 60, "thickness_A": 20.6, "surface_cell": {"a": 5.03, "b": 9.04, "gamma": 90.0}}}, "ground_state": {"method": "r²SCAN", "program": "dft", "energy_above_hull_meV_per_atom": 55, "magnetic_order": "none"}, "notes_on_the_results": {"notes": ["The surface stress isn't converged with thickness: a thinner slab gives -0.5 N/m.", "Another cut of this face, which the learned potential puts about as low or lower, wasn't calculated to the end or failed a check.", "The remaining notes are on the crystal's structure and ground state.", "The crystal lies 55 meV per atom above another structure of this formula, a measured one (COD 6000028) in space group Cmcm."]}, "run_times": {"this_property": ["The learned potential PET-OMat, first guess at the structure, which DFT may not use (12 atoms): 10 s on 4 vCPUs (AMD EPYC).", "The learned potential PET-OMat, screening and relaxations of candidate slabs, 3 runs (at most 128 atoms): from 2.0 min (1 face) to 21 min (12 faces) on 16 vCPUs (AMD EPYC), summing to 27 min.", "r²SCAN relaxation in a fixed cell, 6 runs (8 k-points, cell with vacuum): from 17 s (36 atoms, 9 steps) to 64 s (48 atoms, 9 steps) on 16 vCPUs, summing to 4.3 min.", "r²SCAN single point, 6 runs: from 19 s (12 atoms, 56 k-points) to 59 s (36 atoms, 6 k-points, cell with vacuum) on 4 vCPUs (Intel Xeon), summing to 4.1 min.", "r²SCAN single point, 8 runs: from 15 s (36 atoms, 12 k-points, cell with vacuum) to 6.9 min (60 atoms, 66 k-points, cell with vacuum) on 16 vCPUs, summing to 13 min.", "r²SCAN single point with band energies, 3 runs (cell with vacuum): from 45 s (60 atoms, 8 k-points, bands at 18 k-points) to 72 s (72 atoms, 12 k-points, bands at 22 k-points) on 16 vCPUs (AMD EPYC), summing to 2.8 min.", "r²SCAN single point with band energies (12 atoms, 32 k-points, bands at 1 k-point): 8 s on 4 vCPUs (Intel Xeon).", "HSE06 single point, 3 runs: from 7 s (12 atoms, 32 k-points) to 57 s (36 atoms, 6 k-points, cell with vacuum) on 16 vCPUs (AMD EPYC), summing to 1.9 min.", "Together these used 13 vCPU-hours.", "These runs were for 4 cuts of its faces together."]}}